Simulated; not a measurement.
{"formula": "CdCN2", "space_group": "R-3m", "property": "point defect", "of": {"defect": "N vacancy"}, "method": {"name": "DD-RSH-CAM supercell at one k-point, with the atoms held where r²SCAN left them after a search in PBEsol, and corrected for its size", "program": "VASP 6.6.1, with our DFT code for the band gap and the permittivities, and pydefect 0.10.1 for the correction", "known_error": "Seven anion vacancies' levels were 0.2 eV from measured ones on average."}, "notes": ["Charges from +3 to +1 were calculated, in a supercell of 64 atoms whose images lie 9.5 Å apart. There, at one mean-value k-point, away from Γ, VASP relaxed four defect structures with PBEsol, and then, with r²SCAN, the best at each charge that the defect held. A relaxation stops, often at its first step in the second functional, once it is predicted to gain under 4 meV more in the first or 8 meV in the second, and that gain is counted. One that runs out of steps may have up to 50 meV left. The size correction (after Kumagai and Oba) uses a static permittivity of 8.1 to 16.9 by axis.", "The remaining notes are on the crystal's structure and ground state.", "The gap in r²SCAN is typically 20 to 30% too narrow, by our tests."], "caution": "Some of these results are doubtful; see the notes after them.", "values": {"host_band_gap_eV": 4.57, "stable_charges": null, "transition_levels": [{"charges": "+1/0", "above_valence_band_eV": null, "below_conduction_band_eV": null}]}, "structure": {"cell": {"a": 3.547, "c": 14.549}, "sites": [["Cd", "3a", 0, 0, 0], ["C", "3b", 0, 0, 0.5], ["N", "6c", 0, 0, 0.4156]], "relaxed_in": "r²SCAN", "starting_structure": "a measured one from the Crystallography Open Database"}, "ground_state": {"method": "r²SCAN", "program": "our DFT code", "energy_above_hull_meV_per_atom": 0, "magnetic_order": "none"}, "notes_on_the_results": {"notes": ["VASP then ran DD-RSH-CAM on two of the defect's structures and on the perfect cell, with the atoms held. Those are the states that were stable in r²SCAN or might become so, and the hybrid hasn't tested any other charge. The valence-band top is the perfect cell's highest level, moved by r²SCAN's step from its k-point to the true top, and the gap of 4.6 eV is DD-RSH-CAM's by our DFT code. DD-RSH-CAM's share of exact exchange falls from 100% at short range to 24% at long range, which is the inverse of the crystal's electronic permittivity, and is half way between at 0.3 Å.", "The study in r²SCAN has these doubts. At a charge of 0 the electron is loosely trapped. In our tests such ones came out up to 1.1 eV deeper than in HSE06, so that charge's energy and levels aren't settled. A separate search, for the crystal's doping limits, found this defect lower, with a formation energy at the valence-band top of 4.75 eV at a charge of −1, 8.56 eV at −2, 12.19 eV at −3 and 16.34 eV at −4. So which charges are stable isn't settled, nor is any level or energy that this undercuts. With the Fermi level at the conduction-band bottom, Cd on N's site and a distant vacancy of Cd together cost 1.4 eV less, so there this vacancy may turn into such a pair. The hybrid ran only on its structures, so a level beside a charge of +1, 0, −1, −2, −3 and −4 isn't settled here either.", "As the Fermi level rises through the gap, the defect's charge seems to go from +1 to 0. (+1/0) isn't settled, and came out 3.68 eV above the valence-band top and 0.89 eV below the conduction-band bottom. No negative state was found to be stable in the gap (but no starting structure put a second electron into the first one's distortion).", "Counting from the valence-band top, the study from r²SCAN's energies, in HSE06's gap of 3.6 eV, has (+1/0) at 2.74 eV. That puts (+1/0) 0.89 eV below HSE06's conduction-band bottom. That study's energy at a charge of 0 isn't plain r²SCAN's, whose self-interaction tends to spread a carrier. The trapped electron's energy is taken from its orbital, as calculated in the same structure without that carrier. Not all of that study's levels are settled.", "At a charge of +1, its nearest C (at first 1.23 Å away) moves about 0.55 Å inwards. At a charge of 0, with one unpaired electron and 56% of the atoms' spin on two Cd and one N, its nearest C (at first 1.23 Å away) moves about 0.1 Å inwards.", "At a charge of 0, DD-RSH-CAM leaves a force of 2.4 eV/Å, net of any in the perfect cell, on an atom, so that state might gain up to some tenths of an eV by relaxing. With self-interaction taken out, the study in r²SCAN traps an electron 0.89 eV from the conduction-band bottom, at a charge of 0. Methods can differ by half an eV or more on such a carrier, even on one structure.", "No run was made at a negative charge, since the search stops where PBEsol shows no level of the defect's own for more electrons, so such a state isn't ruled out."]}, "run_times": {"this_property": ["Our DFT code, r²SCAN DFPT permittivity and Born charges with their ground state (4 atoms, 320 k-points, further k-points of its own for the field's response): 9 s on 4 vCPUs (AMD EPYC).", "Our DFT code, RPA@r²SCAN dielectric matrix at one q-point with its ground state (4 atoms, 16 k-points, 474 empty bands, 150 eV screening cutoff): 4 s on 4 vCPUs (AMD EPYC).", "Our DFT code, DD-RSH-CAM single point (4 atoms, 196 k-points): 7 s on 16 vCPUs (AMD EPYC).", "Our DFT code, DD-RSH-CAM's screened stand-in single point with band energies (4 atoms, 196 k-points, bands at 2 k-points): 15 s on 16 vCPUs (AMD EPYC).", "Our DFT code, r²SCAN single point (4 atoms, 196 k-points): 4 s on 4 vCPUs (AMD EPYC).", "Our DFT code, HSE06 single point with band energies (4 atoms, 196 k-points, bands at 2 k-points): 13 s on 16 vCPUs (AMD EPYC).", "Our DFT code, r²SCAN single point with band energies (4 atoms, 320 k-points, bands at 4 k-points): 4 s on 4 vCPUs (AMD EPYC).", "Our DFT code, r²SCAN DFPT Γ-point phonons, permittivity and Born charges with their ground state (4 atoms, 320 k-points, further k-points of its own for the field's response): 14 s on 4 vCPUs (AMD EPYC).", "pydefect, finite-size charge corrections, 13 runs: 2 to 4 s each on 4 vCPUs, summing to 32 s.", "Its runs, timed or not, include those on the perfect crystal, and the semilocal search for the defect's structures."]}}